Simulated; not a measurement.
{"material": "amorphous Zr₇₆La₁₆Hf₈ oxide", "family": "amorphous high-κ oxides", "design": {"base": "Zr", "second": "Hf", "second_percent": 8, "third": "La", "third_percent": 16, "fourth": null, "fourth_percent": 0, "nitrogen": 0}, "nominal_atomic_percent": {"Hf": 2.74, "La": 5.48, "O": 65.75, "Zr": 26.03}, "method": "One cell of this glass, which learned potentials quenched from the melt and DFT then relaxed. One cell's values scatter about the glass's. Springs kept the hot anions from pairing. So fast a quench leaves more disorder than a real glass has, and the composition may really crystallise or unmix. VASP then calculated the cells in r²SCAN+rVV10 at one k-point, without spin. A learned potential proposes how the ions follow a strain or a field, and directions in which it slides are pinned. That can leave one cell's modulus a fifth too high. The moduli are Voigt's averages, an upper bound. Neighbours are counted within 1.32 times the cation's usual distance to its three nearest anions, and their means are over the cations. The mean bond length averages each kind of bond's median. The formation energy is from the elements' crystals and molecules, with no correction. The electrons' responses are plain r²SCAN's. The spectrum is of independent electrons on a finer mesh, with the empty bands raised by HSE06's shift. Tauc's line is fitted where α is 30,000 to 200,000 per cm, and no gap is given where it ends well below the cells' lowest transitions. The index is at 633 nm, from ε∞ in a finite field, with that spectrum's dispersion.", "check_against_measurements": {"summary": "Against measurements on dense films and bulk glasses of oxides and oxynitrides, this method's mean error, and its root-mean-square error in a change, were: density 1% low and 5% (45 cases); Young's modulus 18% low and 21% (29 cases); index 1% high and 3% (34 cases); dielectric constant κ 3% low and 37% (76 cases); Tauc gap 13% low and 23% (31 cases, and 1 with no value). Over amorphous materials of all sorts, they were 1% high and 2% for 50 bond lengths, and 1% high and 13% for 53 coordination numbers. No formation energy or thermal conductivity was compared.", "properties": {"density": {"bar": "met", "least_change_taken_as_resolved": "12%"}, "Young's modulus": {"bar": "missed, with an error in a change of 21% (23% among films), against a bar of 11% and 64% for predicting no change", "least_change_taken_as_resolved": "26%"}, "refractive index": {"bar": "missed, with an error in a change of 4.1% among films, against a bar of 3.5% and 19% for predicting no change", "least_change_taken_as_resolved": "7%"}, "dielectric constant κ": {"bar": "missed, with an error in a change of 37% (45% among films), against a bar of 15% and 90% for predicting no change", "least_change_taken_as_resolved": "57%"}, "Tauc gap": {"bar": "missed, with an error in a change of 23%, against a bar of 9% and 39% for predicting no change", "least_change_taken_as_resolved": "26%"}, "mean bond length": {"bar": "missed, with an error in a change of 2.7% among films, against a bar of 2% and 22% for predicting no change", "least_change_taken_as_resolved": "4%"}, "mean coordination number": {"bar": "missed, with an error in a change of 13% (15% among films), against a bar of 10% and 69% for predicting no change", "least_change_taken_as_resolved": "17%"}}}, "known_limit": "In the comparison with measurements, five of nine films with much La or Zr had a calculated κ of 1.6 to 1.8 times the measured one, though two of LaLuO₃ had a third too little. So a rise in κ that comes from adding either may not be real.", "atoms_in_the_cell": {"Hf": 3, "La": 6, "O": 67, "Zr": 26}, "density_g_per_cm3": 6.008, "youngs_modulus_gpa": 127.519, "mean_coordination": 6.571, "mean_bond_length_angstrom": 2.19, "formation_energy_ev_per_atom": -3.712, "static_dielectric_constant": 21.591, "refractive_index": 2.157, "tauc_gap_ev": 5.231, "bulk_modulus_gpa": 115.729, "shear_modulus_gpa": 48.436, "electronic_dielectric_constant": 4.501, "hse06_gap_between_levels_at_gamma_ev": 4.894, "failures": [], "structure_from_the_learned_potential": {"cubic_cell_side_angstrom": 11.022, "positions_angstrom": {"Hf": [[3.294, 9.006, 4.282], [0.266, 4.49, 1.544], [2.538, 0.781, 3.256]], "La": [[10.099, 6.732, 10.104], [9.387, 10.222, 10.434], [10.929, 0.824, 7.263], [4.629, 7.963, 7.367], [9.82, 1.534, 3.147], [8.318, 9.62, 6.215]], "O": [[1.514, 10.325, 4.356], [4.402, 1.285, 7.801], [10.453, 8.801, 1.913], [3.241, 1.499, 1.411], [0.514, 5.099, 5.569], [9.325, 10.19, 3.925], [9.527, 5.603, 1.261], [0.057, 6.67, 7.971], [6.836, 3.986, 8.061], [5.57, 3.422, 0.999], [3.971, 0.056, 4.458], [7.925, 1.19, 10.063], [9.575, 2.713, 7.937], [1.099, 6.032, 0.462], [2.853, 7.888, 0.451], [3.774, 5.397, 0.82], [5.716, 0.557, 2.053], [5.178, 8.609, 5.068], [7.449, 4.247, 5.309], [4.626, 9.822, 9.596], [2.39, 10.668, 10.748], [5.376, 1.035, 10.552], [3.506, 3.929, 6.116], [5.487, 5.854, 5.947], [10.476, 2.733, 0.863], [5.79, 9.181, 1.112], [2.425, 7.885, 5.741], [8.428, 8.018, 0.305], [7.658, 7.285, 5.737], [7.363, 6.461, 8.912], [1.648, 8.118, 2.955], [1.274, 2.955, 6.87], [4.967, 6.747, 9.668], [7.947, 5.869, 3.334], [10.39, 4.492, 9.597], [0.246, 8.769, 10.409], [10.667, 8.883, 6.017], [7.141, 0.96, 7.317], [10.757, 1.16, 9.884], [10.363, 4.034, 3.387], [4.21, 7.334, 3.251], [6.145, 9.785, 7.297], [1.132, 2.029, 4.079], [3.186, 10.007, 2.273], [1.883, 3.436, 0.65], [10.175, 7.07, 3.912], [1.953, 4.778, 8.674], [5.899, 2.198, 5.554], [2.651, 7.534, 8.577], [9.409, 10.4, 8.08], [6.655, 6.054, 0.564], [8.292, 0.249, 1.548], [9.32, 1.713, 5.475], [7.728, 3.692, 10.855], [0.804, 0.311, 1.746], [7.311, 8.261, 3.053], [6.823, 10.804, 4.696], [9.28, 5.067, 6.74], [4.304, 4.245, 9.365], [3.64, 10.022, 6.868], [7.276, 9.486, 9.66], [7.815, 2.763, 2.406], [1.967, 4.845, 2.91], [3.636, 2.919, 3.706], [2.24, 1.731, 9.187], [1.3, 10.115, 8.032], [5.545, 4.959, 3.233]], "Zr": [[7.218, 4.596, 1.898], [1.334, 1.54, 0.133], [10.991, 9.044, 4.026], [1.15, 8.221, 7.263], [6.181, 4.849, 9.858], [7.084, 10.267, 2.829], [1.349, 9.229, 0.985], [4.367, 10.611, 0.675], [3.163, 3.166, 8.07], [1.813, 3.726, 4.859], [6.887, 1.73, 0.804], [9.571, 5.327, 4.681], [5.235, 3.915, 4.97], [2.946, 6.105, 10.001], [7.382, 5.723, 7.005], [7.909, 2.605, 6.545], [3.077, 10.846, 8.66], [5.262, 0.21, 6.037], [8.98, 7.388, 2.18], [3.685, 3.539, 1.728], [2.765, 6.645, 2.077], [6.365, 0.098, 8.972], [6.104, 6.978, 4.201], [6.419, 7.961, 10.677], [0.118, 4.572, 7.638], [9.414, 2.764, 9.978]]}}, "structure_relaxed_by_dft": {"cubic_cell_side_angstrom": 10.998, "positions_angstrom": {"Hf": [[3.284, 9.004, 4.295], [0.27, 4.483, 1.515], [2.545, 0.791, 3.246]], "La": [[10.042, 6.72, 10.081], [9.365, 10.206, 10.414], [10.92, 0.805, 7.239], [4.615, 7.944, 7.35], [9.795, 1.521, 3.13], [8.298, 9.614, 6.177]], "O": [[1.524, 10.316, 4.361], [4.402, 1.27, 7.784], [10.444, 8.76, 1.887], [3.231, 1.496, 1.394], [0.502, 5.072, 5.569], [9.294, 10.15, 3.866], [9.511, 5.605, 1.268], [0.019, 6.643, 7.942], [6.83, 3.97, 8.078], [5.56, 3.44, 0.951], [3.972, 0.07, 4.44], [7.892, 1.207, 10.016], [9.582, 2.732, 7.915], [1.118, 6.032, 0.447], [2.876, 7.885, 0.462], [3.777, 5.394, 0.815], [5.684, 0.572, 2.05], [5.179, 8.626, 5.062], [7.418, 4.248, 5.309], [4.621, 9.766, 9.572], [2.391, 10.637, 10.721], [5.34, 1.03, 10.52], [3.499, 3.917, 6.099], [5.47, 5.85, 5.949], [10.461, 2.712, 0.863], [5.784, 9.16, 1.119], [2.411, 7.86, 5.74], [8.4, 8.014, 0.319], [7.634, 7.285, 5.76], [7.391, 6.45, 8.931], [1.646, 8.106, 2.953], [1.285, 2.919, 6.841], [4.963, 6.707, 9.627], [7.928, 5.862, 3.341], [10.401, 4.472, 9.62], [0.249, 8.739, 10.354], [10.657, 8.933, 6.009], [7.124, 0.958, 7.292], [10.731, 1.149, 9.856], [10.353, 4.038, 3.365], [4.204, 7.325, 3.271], [6.134, 9.759, 7.273], [1.108, 2.01, 4.057], [3.181, 9.986, 2.282], [1.89, 3.441, 0.625], [10.141, 7.075, 3.936], [1.945, 4.762, 8.634], [5.89, 2.199, 5.552], [2.637, 7.522, 8.57], [9.37, 10.387, 8.063], [6.645, 6.049, 0.576], [8.262, 0.253, 1.51], [9.293, 1.67, 5.464], [7.736, 3.691, 10.855], [0.794, 0.289, 1.731], [7.281, 8.244, 3.063], [6.809, 10.806, 4.666], [9.239, 5.035, 6.736], [4.275, 4.208, 9.365], [3.616, 10.005, 6.82], [7.26, 9.466, 9.638], [7.778, 2.743, 2.416], [1.968, 4.829, 2.883], [3.616, 2.884, 3.693], [2.233, 1.715, 9.165], [1.306, 10.09, 8.032], [5.523, 4.946, 3.216]], "Zr": [[7.215, 4.588, 1.896], [1.337, 1.533, 0.123], [10.98, 9.03, 4.013], [1.135, 8.196, 7.267], [6.15, 4.817, 9.866], [7.055, 10.249, 2.807], [1.345, 9.2, 0.964], [4.355, 10.575, 0.681], [3.165, 3.145, 8.041], [1.8, 3.701, 4.845], [6.857, 1.73, 0.786], [9.544, 5.313, 4.676], [5.223, 3.909, 4.957], [2.927, 6.072, 9.978], [7.368, 5.726, 7.025], [7.899, 2.604, 6.529], [3.079, 10.813, 8.647], [5.26, 0.207, 6.013], [8.951, 7.388, 2.188], [3.679, 3.538, 1.716], [2.773, 6.636, 2.085], [6.354, 0.099, 8.942], [6.078, 6.974, 4.201], [6.396, 7.936, 10.641], [0.108, 4.537, 7.63], [9.396, 2.753, 9.959]]}}, "run_times": ["melt and quench on the learned potential PET-MAD-S 1.6 (with VASP's single points, to correct its pressure), 6 runs (97 to 102 atoms): 5,313 to 10,795 s each on 4 vCPUs (AMD EPYC).", "r²SCAN+rVV10 relaxation in VASP, 6 runs (97 to 102 atoms): 318 to 2,179 s each on 16 vCPUs (AMD EPYC, Intel Xeon).", "r²SCAN response to a field in VASP, 4 runs (97 to 102 atoms): 1,966 to 3,064 s each on 16 vCPUs (AMD EPYC, Intel Xeon).", "r²SCAN response to a field in VASP (again, by damped steps, as the Born charges had missed their sum rule) (102 atoms): 4,430 s on 16 vCPUs (AMD EPYC).", "r²SCAN+rVV10 force constants in VASP, 4 runs (97 to 102 atoms): 673 to 971 s each on 16 vCPUs (AMD EPYC).", "r²SCAN+rVV10 elastic constants in VASP, 6 runs (97 to 102 atoms): 954 to 1,754 s each on 16 vCPUs (AMD EPYC, Intel Xeon).", "HSE06 levels in VASP, 4 runs (97 to 102 atoms): 189 to 1,010 s each on 16 vCPUs (AMD EPYC).", "r²SCAN optical spectrum in VASP, 4 runs (97 to 102 atoms): 680 to 1,266 s each on 16 vCPUs (AMD EPYC, Intel Xeon)."]}